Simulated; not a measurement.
{"formula": "C24H30N4NiO2", "space_group": "P-1", "property": "electric field gradients and quadrupole couplings", "method": {"name": "r²SCAN+rVV10", "program": "our DFT code", "known_error": "In our tests on 74 crystals, 83 quadrupole couplings of various elements lay typically 10% from the measured ones, and within 25% four times in five, though small ones can be far off."}, "notes": ["The gradients are for atoms at rest. Vzz is the tensor's principal value of largest size. A coupling is the size of eQVzz/h, for the isotope's tabulated quadrupole moment Q (Stone, IAEA, INDC(NDS)-0833, 2021). A site's number counts its element's sites in the structure's order.", "The gradient at Ni is less sure than the known error says. In our repeats of gradients over 0.3 × 10²¹ V/m² that passed our other checks, our DFT code's and VASP's sizes differed by over a quarter at 17 of 48 sites of Ni and 12 of 44 of Ir, against 4% of all others.", "Our tests had no ²H, and no ¹⁴N in a molecule. Where water or a CH₃, NH₃ or NH₄ group turns, a measured coupling is an average, and can be far smaller.", "The remaining notes are on the crystal's structure and ground state.", "In a crystal of molecules, the gap in r²SCAN+rVV10 was typically 35 to 45% narrower than by G₀W₀ in our tests."], "caution": "Some of these results are doubtful; see the notes after them.", "values": {"sites": {"N1": {"Vzz_1e21_V_per_m2": 8.18, "asymmetry": 0.43, "Vzz_axis": "towards a neighbouring N", "isotope": "14N", "quadrupole_coupling_size_MHz": 4.04, "highest_NQR_line_MHz": 3.47}, "N2": {"Vzz_1e21_V_per_m2": -13.5, "asymmetry": 0.38, "Vzz_axis": "at 80° to its shortest bond (to C)", "isotope": "14N", "quadrupole_coupling_size_MHz": 6.66, "highest_NQR_line_MHz": 5.62}, "H1": {"Vzz_1e21_V_per_m2": 2.93, "asymmetry": 0.07, "isotope": "2H", "quadrupole_coupling_size_MHz": 0.202, "highest_NQR_line_MHz": 0.155}, "H2": {"Vzz_1e21_V_per_m2": 2.95, "asymmetry": 0.07, "isotope": "2H", "quadrupole_coupling_size_MHz": 0.204, "highest_NQR_line_MHz": 0.156}, "H3": {"Vzz_1e21_V_per_m2": 2.78, "asymmetry": 0.04, "isotope": "2H", "quadrupole_coupling_size_MHz": 0.192, "highest_NQR_line_MHz": 0.146}, "H4": {"Vzz_1e21_V_per_m2": 2.9, "asymmetry": 0.06, "isotope": "2H", "quadrupole_coupling_size_MHz": 0.2, "highest_NQR_line_MHz": 0.153}, "H5": {"Vzz_1e21_V_per_m2": 2.77, "asymmetry": 0.02, "isotope": "2H", "quadrupole_coupling_size_MHz": 0.191, "highest_NQR_line_MHz": 0.145}, "H6": {"Vzz_1e21_V_per_m2": 2.98, "asymmetry": 0.14, "isotope": "2H", "quadrupole_coupling_size_MHz": 0.206, "highest_NQR_line_MHz": 0.162}, "H7": {"Vzz_1e21_V_per_m2": 2.72, "asymmetry": 0.06, "isotope": "2H", "quadrupole_coupling_size_MHz": 0.188, "highest_NQR_line_MHz": 0.144}, "H8": {"Vzz_1e21_V_per_m2": 2.78, "asymmetry": 0.03, "isotope": "2H", "quadrupole_coupling_size_MHz": 0.192, "highest_NQR_line_MHz": 0.146}, "H9": {"Vzz_1e21_V_per_m2": 2.73, "asymmetry": 0.03, "isotope": "2H", "quadrupole_coupling_size_MHz": 0.189, "highest_NQR_line_MHz": 0.143}, "H10": {"Vzz_1e21_V_per_m2": 2.88, "asymmetry": 0.05, "isotope": "2H", "quadrupole_coupling_size_MHz": 0.199, "highest_NQR_line_MHz": 0.152}, "H11": {"Vzz_1e21_V_per_m2": 2.76, "asymmetry": 0.08, "isotope": "2H", "quadrupole_coupling_size_MHz": 0.191, "highest_NQR_line_MHz": 0.147}, "H12": {"Vzz_1e21_V_per_m2": 2.97, "asymmetry": 0.1, "isotope": "2H", "quadrupole_coupling_size_MHz": 0.205, "highest_NQR_line_MHz": 0.159}, "H13": {"Vzz_1e21_V_per_m2": 2.72, "asymmetry": 0.05, "isotope": "2H", "quadrupole_coupling_size_MHz": 0.188, "highest_NQR_line_MHz": 0.143}, "H14": {"Vzz_1e21_V_per_m2": 2.86, "asymmetry": 0.03, "isotope": "2H", "quadrupole_coupling_size_MHz": 0.198, "highest_NQR_line_MHz": 0.149}, "H15": {"Vzz_1e21_V_per_m2": 2.79, "asymmetry": 0.04, "isotope": "2H", "quadrupole_coupling_size_MHz": 0.193, "highest_NQR_line_MHz": 0.147}, "Ni": {"Vzz_1e21_V_per_m2": -16.3, "asymmetry": 0.53, "isotope": "61Ni", "quadrupole_coupling_size_MHz": 63.8, "highest_NQR_line_MHz": 33.3}, "C1": {"Vzz_1e21_V_per_m2": 3.03, "asymmetry": 0.17}, "C2": {"Vzz_1e21_V_per_m2": 3.46, "asymmetry": 0.94}, "C3": {"Vzz_1e21_V_per_m2": 1.9, "asymmetry": 0.36}, "C4": {"Vzz_1e21_V_per_m2": 2.06, "asymmetry": 0.24}, "C5": {"Vzz_1e21_V_per_m2": -0.24, "asymmetry": 0.85}, "C6": {"Vzz_1e21_V_per_m2": 0.6, "asymmetry": 0.62}, "C7": {"Vzz_1e21_V_per_m2": 3.63, "asymmetry": 0.64}, "C8": {"Vzz_1e21_V_per_m2": -2.8, "asymmetry": 0.58}, "C9": {"Vzz_1e21_V_per_m2": 2.96, "asymmetry": 0.2}, "C10": {"Vzz_1e21_V_per_m2": 1.82, "asymmetry": 0.37}, "C11": {"Vzz_1e21_V_per_m2": 3.15, "asymmetry": 0.03}, "C12": {"Vzz_1e21_V_per_m2": 0.98, "asymmetry": 0.7}, "O": {"Vzz_1e21_V_per_m2": 10.8, "asymmetry": 0.8, "isotope": "17O", "quadrupole_coupling_size_MHz": 6.68, "highest_NQR_line_MHz": 1.83}}}, "structure": {"cell": {"a": 5.976, "b": 9.232, "c": 10.243, "alpha": 81.23, "beta": 77.52, "gamma": 82.41}, "sites": [["N", "2i", 0.2381, 0.8419, 0.0117], ["N", "2i", 0.3857, 0.8009, 0.8938], ["H", "2i", 0.01, 0.6572, 0.9684], ["H", "2i", 0.0754, 0.4893, 0.5922], ["H", "2i", 0.0935, 0.1744, 0.5108], ["H", "2i", 0.1307, 0.4885, 0.1728], ["H", "2i", 0.1954, -0.0115, 0.564], ["H", "2i", 0.222, 0.7282, 0.3391], ["H", "2i", 0.2749, 0.1801, 0.2093], ["H", "2i", 0.3448, 0.1333, 0.5825], ["H", "2i", 0.3389, 0.2693, 0.8987], ["H", "2i", 0.4246, 0.6231, 0.4992], ["H", "2i", 0.3763, 0.0678, 0.0808], ["H", "2i", 0.4358, 0.2307, 0.3619], ["H", "2i", 0.4703, 0.0192, 0.2362], ["H", "2i", 0.46, 0.399, 0.9638], ["H", "2i", 0.5098, 0.5954, 0.2138], ["Ni", "1a", 0, 0, 0], ["C", "2i", 0.0221, 0.568, 0.7853], ["C", "2i", 0.032, 0.1111, 0.7258], ["C", "2i", 0.1005, 0.6502, 0.8656], ["C", "2i", 0.1359, 0.5564, 0.6529], ["C", "2i", 0.1664, 0.7931, 0.2526], ["C", "2i", 0.1727, 0.1021, 0.5866], ["C", "2i", 0.2971, 0.7711, 0.1244], ["C", "2i", 0.2984, 0.7243, 0.8144], ["C", "2i", 0.3312, 0.6304, 0.6018], ["C", "2i", 0.4123, 0.7133, 0.6804], ["C", "2i", 0.4246, 0.1113, 0.1626], ["C", "2i", 0.4877, 0.333, 0.8812], ["O", "2i", 0.1129, 0.0251, 0.8189]], "relaxed_in": "r²SCAN+rVV10", "starting_structure": "a measured one from the Crystallography Open Database"}, "ground_state": {"method": "r²SCAN+rVV10", "program": "our DFT code", "energy_above_hull_meV_per_atom": 182, "magnetic_order": "none"}, "notes_on_the_results": {"notes": ["By Löwdin's projections, N1's p orbital along the axis of Vzz holds 1.03 electrons, and the two across it 1.44 each on average; N2's p orbital along the axis of Vzz holds 1.65 electrons, and the two across it 1.10 each on average. These counts move charge from anions to cations, so they compare only between sites with like neighbours, and to about 0.03 electron. In our tests such counts followed large changes of a gradient, but not always those of about 10%.", "Where the asymmetry is near 1, Vzz's sign and axis say little.", "The remaining notes are on the crystal's structure and ground state.", "Its volume ends 6% smaller than in the measured structure from which it began. The calculation leaves out thermal and zero-point expansion."]}, "run_times": {"this_property": ["Our DFT code, r²SCAN+rVV10 single point with electric field gradients (61 atoms, 80 k-points): 30 s on 16 vCPUs (AMD EPYC).", "Our DFT code, r²SCAN+rVV10 single point (61 atoms, 80 k-points): 34 s on 16 vCPUs (AMD EPYC).", "Together these used 17 vCPU-minutes."]}}